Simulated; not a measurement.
{"formula": "Y4Sb2PS", "space_group": "P2/m", "property": "Bader charges", "method": {"name": "r²SCAN+rVV10, with Bader's analysis of the density", "program": "our DFT code", "known_error": "In our tests on over 100 crystals, our DFT code's and VASP's mean charges of an element differed by 0.01 e in the median, and by about 0.3 e at most, in perchlorates, where our DFT code's match a calculation with all the electrons."}, "notes": ["A Bader charge is not an oxidation state: in a salt it's usually smaller, and in an alloy it also counts how the atoms share the space.", "Our own script averages the atoms' charges, and gives any maximum of the density on a bond between two like atoms of a non-metal or metalloid to those atoms.", "Electrons between the atoms, as in an electride, count as an atom's unless the density has a maximum there.", "The values leave out spin–orbit coupling."], "structure": {"cell": {"a": 7.187, "b": 4.148, "c": 7.249, "beta": 109.2}, "sites": [["Y", "2m", 0.2391, 0, 0.728], ["Y", "2n", 0.2527, 0.5, 0.2698], ["Sb", "1a", 0, 0, 0], ["Sb", "1e", 0.5, 0.5, 0], ["P", "1f", 0, 0.5, 0.5], ["S", "1g", 0.5, 0, 0.5]], "relaxed_in": "r²SCAN+rVV10", "starting_structure": "a calculated one from the Alexandria database"}, "values": {"mean_charges_e": {"Y": 1.76, "Sb": -1.74, "P": -1.99, "S": -1.59}, "mean_basin_volumes_Å3": {"Y": 16.0, "Sb": 39.2, "P": 32.2, "S": 29.6}}, "ground_state": {"method": "r²SCAN+rVV10", "program": "our DFT code", "energy_above_hull_meV_per_atom": 56, "magnetic_order": "none"}, "run_times": {"this_property": ["Our DFT code, r²SCAN+rVV10 single point with Bader charges (8 atoms, 420 k-points): 13 s on 16 vCPUs (AMD EPYC)."]}}